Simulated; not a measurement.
{"formula": "Sr2CoRhIn4", "space_group": "Amm2", "property": "Bader charges", "method": {"name": "r²SCAN, with Bader's analysis of the density", "program": "our DFT code", "known_error": "In our tests on over 100 crystals, our DFT code's and VASP's mean charges of an element differed by 0.01 e in the median, and by about 0.3 e at most, in perchlorates, where our DFT code's match a calculation with all the electrons."}, "notes": ["Sites are numbered by element in the order of the structure's list, and are given only where an element's atoms differ by 0.05 e or more.", "A Bader charge is not an oxidation state: in a salt it's usually smaller, and in an alloy it also counts how the atoms share the space.", "Our own script averages the atoms' charges, and gives any maximum of the density on a bond between two like atoms of a non-metal or metalloid to those atoms.", "Electrons between the atoms, as in an electride, count as an atom's unless the density has a maximum there.", "The remaining notes are on the crystal's structure and ground state.", "r²SCAN puts the magnetic metals Cr, Fe and Co too low in energy beside many of their compounds, so one that has been made can seem unstable, most of all where that element is among its competing phases.", "r²SCAN can give a metal moments that are too large, or that the real one lacks, and can choose the wrong order."], "structure": {"cell": {"a": 7.91, "b": 4.373, "c": 11.272}, "sites": [["Sr", "2a", 0, 0, 0], ["Sr", "2b", 0.5, 0, 0.113], ["Co", "2a", 0, 0, 0.2785], ["Rh", "2b", 0.5, 0, 0.8382], ["In", "4c", 0.1941, 0, 0.7157], ["In", "4c", 0.305, 0, 0.3968]], "relaxed_in": "r²SCAN", "starting_structure": "a calculated one from the Open Quantum Materials Database"}, "values": {"mean_charges_e": {"Sr": 1.34, "Co": -0.55, "Rh": -1.16, "In": -0.24}, "charges_of_unlike_sites_e": {"In1": -0.32, "In2": -0.16}, "mean_basin_volumes_Å3": {"Sr": 20.1, "Co": 19.7, "Rh": 24.7, "In": 27.6}}, "ground_state": {"method": "r²SCAN", "program": "our DFT code", "energy_above_hull_meV_per_atom": 130, "magnetic_order": "ferromagnetic"}, "run_times": {"this_property": ["Our DFT code, r²SCAN single point with Bader charges (8 atoms, 640 k-points, spin-polarised): 97 s on 16 vCPUs (Intel Xeon)."]}}